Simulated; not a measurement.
{"formula": "NiMn2O6", "space_group": "P-31m", "property": "surface energy and work function", "of": {"face": "(1 0 -1 1)", "termination": "O, with O at 0.40 Å and Mn at 0.67 Å beneath it as cut"}, "method": {"name": "r²SCAN on a slab", "program": "dft", "known_error": "In our r²SCAN tests on four faces of Fe and Ni, work functions were 0.25 to 1.0 eV too low, and Fe's mean surface energy matched measurement; other magnets' are untested."}, "notes": ["The slab was started in the crystal's magnetic order, and no other was tried at the face.", "The surface stress is rough: in our test on one face of a metal, it went from 0.8 to 1.9 N/m with the mesh and the thickness.", "The moments are sizes, for each element's outermost atoms, however deep those lie. Each is within a sphere whose radius is about 0.4 of its atom's shortest bond, so a change in that bond at the face changes the value by that alone.", "The cut breaks 7.1 Mn–O (1.86 Å) and 7.1 Ni–O (1.99 Å) bonds per nm², for the two new faces together.", "In r²SCAN+U (U = 2.4 eV on Ni and 1.7 eV on Mn) the crystal is a metal. Here it's relaxed and cut without the U, which our slabs keep only for closed shells, or for magnets with a clear gap. The slab's d or f electrons may still have settled in other orbitals than the crystal's, which isn't checked directly.", "The slab's atoms weren't shaken in DFT, so any distortion that orders the orbitals at the face may have been missed. In our tests with a U on six faces whose ions have a choice of orbitals, shaking lowered two surface energies, by 12 and 23%.", "The slab is bare and stoichiometric. A learned potential (PET-OMat) chose its cut and starting positions, from which r²SCAN relaxed it. A reconstruction may have been missed, and no other thickness was tried.", "The remaining notes are on the crystal's structure and ground state.", "Without a U, r²SCAN can turn an insulating oxide or halide with moments into a metal.", "r²SCAN can give a metal moments that are too large, or that the real one lacks, and can choose the wrong order."], "caution": "The crystal's structure or ground state is in some doubt; see the notes after the results.", "values": {"surface_energy_J_per_m2": 0.89, "work_function_eV": 6.97, "tensile_surface_stress_averaged_over_directions_N_per_m": 2.0, "outer_atoms_move_out_from_slab_middle_A": {"O": -0.01}, "moment_within_spheres_of_topmost_atoms_μB": {"Mn": 1.49, "Ni": 1.67}, "their_moment_within_spheres_in_the_crystal_μB": {"Mn": 2.28, "Ni": 1.76}}, "structure": {"cell": {"a": 4.808, "c": 4.134}, "sites": [["Ni", "1a", 0, 0, 0], ["Mn", "2d", "1/3", "2/3", 0.5], ["O", "6k", 0.3502, 0, 0.2566]], "relaxed_in": "r²SCAN", "starting_structure": "a calculated one from the Open Quantum Materials Database", "slab": {"atoms": 36, "thickness_A": 11.7, "surface_cell": {"a": 4.81, "b": 6.34, "gamma": 67.7}}}, "ground_state": {"method": "r²SCAN", "program": "dft", "energy_above_hull_meV_per_atom": 111, "magnetic_order": "ferrimagnetic"}, "notes_on_the_results": {"notes": ["The remaining notes are on the crystal's structure and ground state.", "Another structure of this formula, one from the Materials Project in space group Cmce, lies 40 meV per atom below the crystal.", "The Ni and Mn ions lie on a symmetry axis and, by a rough count from the net moment, may have their d level partly filled, and no run started from a Jahn–Teller distortion that alternates from ion to ion. So r²SCAN could have missed a gap that needs such a distortion, or an order of the orbitals or charges."]}, "run_times": {"this_property": ["The learned potential PET-OMat, first guess at the structure, which DFT may not use (9 atoms): 12 s on 4 vCPUs (AMD EPYC).", "The learned potential PET-OMat, screening and relaxations of candidate slabs, 4 runs (at most 96 atoms): from 58 s (1 face) to 5.0 min (12 faces) on 16 vCPUs (AMD EPYC), summing to 9.6 min.", "r²SCAN relaxation in a fixed cell, 4 runs (spin-polarised, cell with vacuum): from 54 s (27 atoms, 64 k-points, 6 steps) to 4.5 min (36 atoms, 48 k-points, 10 steps) on 16 vCPUs (Intel Xeon), summing to 10 min.", "r²SCAN single point, 8 runs (spin-polarised): from 17 s (9 atoms, 2,304 k-points) to 3.7 min (36 atoms, 108 k-points, cell with vacuum) on 16 vCPUs (Intel Xeon), summing to 14 min.", "Together these used 8.9 vCPU-hours.", "These runs were for 4 cuts of its faces together."]}}